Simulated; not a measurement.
{"formula": "Cu2InAlSe4", "space_group": "I-4", "property": "point defect", "of": {"defect": "Si on Al's site"}, "method": {"name": "HSE06 supercell at one k-point, with the atoms held where r²SCAN left them after a search in PBEsol, and corrected for its size", "program": "VASP 6.6.1, with our DFT code for the band gap and the permittivities, and pydefect 0.10.1 for the correction"}, "notes": ["Charges from +1 to −3 were calculated, in a supercell of 48 atoms whose images lie 10.7 Å apart. There, at one mean-value k-point, away from Γ, VASP relaxed 16 defect structures with PBEsol, and then, with r²SCAN, the best at each charge that the defect held. A relaxation stops, often at its first step in the second functional, once it is predicted to gain under 4 meV more in the first or 8 meV in the second, and that gain is counted. One that runs out of steps may have up to 50 meV left. The size correction (after Kumagai and Oba) uses a static permittivity of 10.8 to 11.3 by axis.", "Only the nearest neighbours are listed, so longer bonds may be left out.", "A shallow level's depth isn't the hybrid's own, since the model takes its mass and permittivity from the study in r²SCAN.", "The remaining notes are on the crystal's structure and ground state.", "r²SCAN puts Cu's and Ag's filled d levels too high, so such a compound's gap is typically 0.6 to 1.1 eV too narrow, and can close."], "structure": {"cell": {"a": 5.697, "c": 11.364}, "sites": [["Cu", "2a", 0, 0, 0], ["Cu", "2c", 0, 0.5, 0.25], ["In", "2b", 0, 0, 0.5], ["Al", "2d", 0, 0.5, 0.75], ["Se", "8g", 0.2337, 0.2368, 0.8681]], "relaxed_in": "r²SCAN", "starting_structure": "a calculated one from the Materials Project"}, "values": {"host_band_gap_eV": 1.47, "stable_charges": [1, 0], "transition_levels": [{"charges": "+1/0", "above_valence_band_eV": 1.45, "below_conduction_band_eV": 0.01, "kind": "shallow donor"}]}, "ground_state": {"method": "r²SCAN", "program": "our DFT code", "energy_above_hull_meV_per_atom": 4, "magnetic_order": "none"}, "notes_on_the_results": {"notes": ["VASP then ran HSE06 on two of the defect's structures and on the perfect cell, with the atoms held. Those are the states that were stable in r²SCAN or might become so, and the hybrid hasn't tested any other charge. The valence-band top is the perfect cell's highest level, moved by r²SCAN's step from its k-point to the true top, and the gap of 1.5 eV is HSE06's by our DFT code.", "As the Fermi level rises through the gap, the defect's charge goes from +1 to 0. (+1/0) is shallow: no deeper state of its electron was found, and a hydrogen-like model with a calculated band mass of 0.13 free-electron masses binds it by roughly 0.014 eV. No negative state was found to be stable in the gap.", "Counting from the valence-band top, the study from r²SCAN's energies, in the same gap, has (+1/0) shallow, about 0.014 eV from the conduction-band bottom by a hydrogen-like model.", "At a charge of +1, it has 4 Se at 2.34 Å, where Al had 4 Se at 2.41 Å."], "on_the_method": {"known_error": "Twenty donors' levels were 0.13 eV from measured ones on average, but the eight deeper than 0.1 eV were 0.3 off and the worst 1.2."}}, "run_times": {"this_property": ["Our DFT code, r²SCAN single point (8 atoms, 4×4×4 k-mesh): 9 s on 4 vCPUs (Intel Xeon Platinum 8488C).", "Our DFT code, HSE06 single point (8 atoms, 75 k-points): 30 s on 16 vCPUs (Intel Xeon).", "Our DFT code, r²SCAN single point with band energies (8 atoms, 5×5×5 k-mesh, bands at 4 k-points): 11 s on 4 vCPUs (Intel Xeon 6975P-C).", "Our DFT code, r²SCAN DFPT Γ-point phonons, permittivity and Born charges with their ground state (8 atoms, 200 k-points, further k-points of its own for the field's response): 2.2 min on 16 vCPUs (AMD EPYC).", "pydefect, finite-size charge corrections, 21 runs: 1 to 2 s each on 4 vCPUs (AMD EPYC), summing to 34 s.", "Its runs, timed or not, include those on the perfect crystal, and the semilocal search for the defect's structures."]}}